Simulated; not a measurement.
{"formula": "Sr2Pd4Bi3Sb", "space_group": "P-4m2", "property": "Bader charges", "method": {"name": "r²SCAN+rVV10, with Bader's analysis of the density", "program": "our DFT code", "known_error": "In our tests on over 100 crystals, our DFT code's and VASP's mean charges of an element differed by 0.01 e in the median, and by about 0.3 e at most, in perchlorates, where our DFT code's match a calculation with all the electrons."}, "notes": ["Sites are numbered by element in the order of the structure's list, and are given only where an element's atoms differ by 0.05 e or more.", "A Bader charge is not an oxidation state: in a salt it's usually smaller, and in an alloy it also counts how the atoms share the space.", "Our own script averages the atoms' charges, and gives any maximum of the density on a bond between two like atoms of a non-metal or metalloid to those atoms.", "Electrons between the atoms, as in an electride, count as an atom's unless the density has a maximum there.", "The values leave out spin–orbit coupling."], "values": {"mean_charges_e": {"Sr": 1.44, "Pd": -0.67, "Bi": -0.03, "Sb": -0.13}, "charges_of_unlike_sites_e": {"Pd1": -0.6, "Pd2": -0.6, "Pd3": -0.73, "Bi1": 0.11, "Bi2": -0.1}, "mean_basin_volumes_Å3": {"Sr": 20.4, "Pd": 23.4, "Bi": 28.3, "Sb": 27.6}}, "structure": {"cell": {"a": 4.793, "c": 10.748}, "sites": [["Sr", "2g", 0, 0.5, 0.2416], ["Pd", "1a", 0, 0, 0], ["Pd", "1b", 0.5, 0.5, 0], ["Pd", "2g", 0, 0.5, 0.6223], ["Bi", "1c", 0.5, 0.5, 0.5], ["Bi", "2g", 0, 0.5, 0.8736], ["Sb", "1d", 0, 0, 0.5]], "relaxed_in": "r²SCAN+rVV10", "starting_structure": "a calculated one from the Alexandria database"}, "ground_state": {"method": "r²SCAN+rVV10", "program": "our DFT code", "energy_above_hull_meV_per_atom": 21, "magnetic_order": "none"}, "run_times": {"this_property": ["Our DFT code, r²SCAN+rVV10 single point with Bader charges (10 atoms, 384 k-points): 56 s on 4 vCPUs (AMD EPYC)."]}}